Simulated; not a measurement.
{"formula": "CsInP", "space_group": "C2/m", "property": "spin–orbit splittings at the band edges", "method": {"name": "r²SCAN with spin–orbit coupling", "program": "dft", "known_error": "In our tests on 11 semiconductors with no atom heavier than tellurium, r²SCAN's split-off energies were typically 5% under the measured ones (in Carrier and Wei, arXiv:cond-mat/0403409), while its gaps are usually too narrow, and its spin splittings have had only one test against measurement (Sakano et al., arXiv:1205.3005)."}, "notes": ["The bands, and so the gap, were made self-consistent with spin–orbit coupling, with no atom moved.", "The crystal has an inversion, which with time reversal keeps every level twofold, so no band's spins are split.", "Coordinates of k are in the reciprocal axes of the conventional cell."], "caution": "The crystal's structure or ground state is in some doubt; see the notes after the results.", "values": {"r²SCAN_gap_without_the_coupling_eV": 0.91, "r²SCAN_gap_with_the_coupling_eV": 0.91, "valence_top_at": "zone-boundary point k = (1, 0, −0.5)", "conduction_bottom_at": "near k = (0.14, 0, −0.32)", "valence_spin_splitting_meV": 0, "valence_spin_splitting_coefficient_α_eV_Å": 0, "conduction_spin_splitting_meV": 0, "conduction_spin_splitting_coefficient_α_eV_Å": 0}, "structure": {"cell": {"a": 11.31, "b": 4.27, "c": 8.246, "beta": 99.77}, "sites": [["Cs", "4i", 0.1177, 0, 0.3424], ["In", "4i", 0.377, 0, 0.0427], ["P", "4i", 0.1857, 0, 0.8029]], "relaxed_in": "r²SCAN+rVV10", "starting_structure": "a guess, made by putting other elements into another crystal's structure, and relaxing or resizing it with learned potentials"}, "ground_state": {"method": "r²SCAN+rVV10", "program": "dft", "energy_above_hull_meV_per_atom": 0, "magnetic_order": "none"}, "notes_on_the_results": {"notes": ["Without the coupling, neither edge is a threefold level that lies clear of the other bands, so no split-off energy is given.", "The remaining notes are on the crystal's structure and ground state.", "At its size, the gap in r²SCAN+rVV10 is typically 20 to 40% too narrow, by our tests, and can be under half the real one."]}, "run_times": {"this_property": ["r²SCAN single point, 2 runs (6 atoms): 6 s (48 k-points) and 8 s (200 k-points) on 4 vCPUs (AMD EPYC).", "r²SCAN single point with band energies (6 atoms, 120 k-points, bands at 184 k-points): 11 s on 16 vCPUs (Intel Xeon).", "r²SCAN single point with band energies, 2 runs (6 atoms, 120 k-points): 8 s (bands at 22 k-points) and 10 s (bands at 63 k-points) on 4 vCPUs.", "r²SCAN+SOC single point with band energies (6 atoms, 100 k-points, with a search for the band edges over many further k-points): 10 s on 16 vCPUs (AMD EPYC).", "Together these used 7.7 vCPU-minutes."]}}